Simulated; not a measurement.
{"property": "core-level binding energies and their shifts (XPS)", "surface": "amorphous SiO₂ with 4.1 OH per nm²", "species": "BF3 (boron trifluoride), after a reaction on the surface. It is split into BF2 (bonded to the surface's O) and F (bonded to the surface's Si). Within the adsorbate 1 B–F bond opened. Within the slab 1 Si–O bond opened.", "structure_from": "r²SCAN+rVV10 in our DFT code relaxed it, after a search with a learned potential. That search was for the whole adsorbate and met this product on the way, so other products may lie lower, and the barrier to it wasn't calculated. In that functional it lies at -1.48 eV from the clean slab and the free adsorbate.", "series": ["Core levels of the products of the adsorption of compounds of B on amorphous SiO₂ with 4.1 OH per nm², changing the ligands", "Core levels of the products of the adsorption of the compounds MF3 on amorphous SiO₂ with 4.1 OH per nm², changing the central atom M", "Core levels of the products of the adsorption of BF3 on hydroxylated amorphous oxides, changing the oxide", "Core levels of the products of the adsorption of BF3 on hydroxylated SiO₂, changing its form and face", "Core levels of the products of the adsorption of BF3 on the metals, nitrides and oxides that meet in selective deposition, changing the surface", "Core levels of the products of the adsorption of BF3 on amorphous SiO₂, changing how the surface is ended"], "slab": "The slab was cut from a glass that the learned potential PET-MAD-S 1.6 quenched from the melt, and that r²SCAN+rVV10 relaxed to zero stress. Its lower part is held, and the cut bonds there are capped with H or OH. That potential chose which silanols to condense, and annealed the top, and r²SCAN+rVV10 then chose among several forms. Here its cell has 60 O, 29 Si, 12 H, B and 3 F in all, on 1.45 nm², which makes 0.69 of the added species per nm². This is one patch of 1.5 nm² of one glass, whose sites differ from each other and from other patches'. It has strained small rings, and hollows about 5 Å deep. The clean face is metastable, as a rearranged form of a slab of 101 atoms lies about 1.6 eV lower in r²SCAN+rVV10.", "definition": "A binding energy is the energy that takes one electron out of that atom's core shell, with the other electrons relaxed and the nuclei held, as in the main line of an X-ray photoelectron spectrum (XPS). It counts from the clean face's vacuum level, with the substrate's own lines held where they are on the clean face, as spectra are aligned in practice. A measured spectrum counts from the sample's Fermi level, and so lies several eV lower, so it's the distances between the lines here, the substrate's included, that compare with one. A shift is this line less the other, so that a positive one is a higher binding energy. Its initial-state part is the change in the depth of the shell's Kohn–Sham level without a hole, and its final-state part is the rest, which is negative where the hole is better screened. Satellites, multiplets and vibrations are left out.", "method": "Plane-wave PAW DFT in VASP 6.6.1, in r²SCAN, HSE06 and PBEsol, all on that one structure, with a cutoff of 450 eV, real-space projectors, Gaussian smearing of 0.05 eV, the Γ point, and the Coulomb kernel cut off across the vacuum. The PAW files are O, Si_GW, H, B and F. Each energy is the difference of two self-consistent total energies, with and without the hole (ΔSCF). The hole is spherical and has no spin, and the rest of the core is frozen. The runs have no spin. The electron leaves the slab. Our own classical correction turns the thin slab, with a hole in every cell, into a thick solid with one hole. It treats the hole as a charge in a layered dielectric (after Komsa and Pasquarello, Phys. Rev. Lett. 110, 095505, 2013), whose permittivity is the slab's own answer to a field in r²SCAN. With a hole the bands' fillings are held, with few or no empty bands, so VASP's warnings of too few bands and of their order are expected. The energy is minimised until a step gains under 3 meV, or for at most 16 steps (twice, if those still gain over 30), in PBEsol from the ground state's orbitals, and then in each other functional from the last one's. That aims at the state which grows out of the ground state, though where the hole pulls an empty level down, electrons can drift into it. Charges are Bader's, from critic2, and count the hole's own. They're only a rough guide to a shift, since a hole makes its atom's basin swell, and the border between two atoms of one element moves easily. So a species' gain of Bader electrons overstates what the hole draws from the slab, most of all where its atom is bonded to the surface. A bond here is a distance within about 0.4 Å of the sum of two covalent radii.", "scale": "The calculation gives only differences, so each functional is made to match one measured line of each element, which no shift depends on: B 1s at 199.98 eV in BCl3 gas (as given by Beach, 1985); F 1s at 694.31 eV in HF gas (as given by Beach, 1985); O 1s at 539.9 eV in H2O gas (as given by Ozaki et al., 2016); Si 2p3/2 at 107.1 eV in SiH4 gas (our estimate from the 107.3 eV that Ozaki et al., 2016 give for Si 2p, which we take for the doublet's centre).", "known_errors": "Our lab check was on OH, water and small molecules on oxides, half of them on TiO₂. r²SCAN missed 14 measured shifts between two lines of one element in one sample by 0.30 eV on average, or 11% of their mean size (HSE06 by 0.31 eV and PBEsol by 0.29 eV), and by 1.1 at most, and had the right sign in 14 of the 14 of 0.2 eV or more. It missed 4 distances between lines of unlike elements by 0.34 eV on average, or 0.16% (HSE06 by 0.26 eV and PBEsol by 0.53 eV), and by 0.5 at most. That met our own marks. It had no case like this one, with such a species on this sort of substrate, so these values' errors may be larger. On the molecules by which we chose the PAW files, r²SCAN's shifts differed on average from those of all-electron PySCF, whose whole core relaxes, by 0.10 eV for B (3%; 5 molecules; 0.12 eV in the final-state part alone), 0.03 eV for F (3%; 8 molecules; 0.01 eV in the final-state part alone), 0.03 eV for O (2%; 8 molecules; 0.05 eV in the final-state part alone) and 0.18 eV for Si (7%; 6 molecules; 0.11 eV in the final-state part alone). In tests on a few insulators and semiconductors, a line moved by 0.03 eV on average and 0.16 at most with the holes twice as far apart, at the same coverage (21 holes, in PBEsol); by 0.03 eV on average and 0.10 at most with a thicker slab (9 holes, in PBEsol); by 0.01 eV on average and 0.08 at most with a finer k-mesh (15 holes, in PBEsol); by 0.03 eV on average and 0.13 at most with a cutoff of 600 eV and exact projectors (9 holes, in r²SCAN). Between our thin slabs of one compound, the distance of the substrate's own lines from each other varies by up to about 0.4 eV (0.7 in SrTiO₃). No shift of a surface species from a free molecule was checked against measurements, and such a one also has the error of the face's vacuum level. The lines are for this coverage, and include the field of the species in the other cells. In three PBEsol tests outside metals, a quarter of the coverage moved a line by 0.14 to 0.37 eV, or 14 to 27% of the species' change to the vacuum level. A line also depends on its structure: bonds 0.02 Å shorter moved one molecule's Hf 4f by 0.22 eV.", "substrate": {"about": "Its own lines are of a hole on one atom near the clean slab's middle, which is only 5 Å under its outermost atoms, moved by their initial-state shifts to the mean of that element's atoms there.", "binding_energy_eV": {"Si 2p3/2": {"r²SCAN": 108.86, "HSE06": 108.91, "PBEsol": 108.59}, "O 1s": {"r²SCAN": 538.2, "HSE06": 538.17, "PBEsol": 538.16}}, "standard_deviation_of_those_atoms'_levels_in_r²SCAN_eV": {"Si": 0.18, "O": 0.16}, "electronic_permittivity_in_the_slab's_middle_in_r²SCAN": 2.3, "change_of_the_vacuum_level_from_the_clean_face's_in_r²SCAN_eV": -0.06}, "lines": [{"line": "B 1s", "atom": "B1", "which_is": "B in BF2, bonded to 2 F, and to O of the surface", "atoms_like_it_with_itself": 1, "bond_lengths_ang": {"F": [1.32, 1.33], "surface O": [1.35]}, "height_over_the_clean_face's_outermost_heavy_atom_ang": -0.9, "binding_energy_eV": {"r²SCAN": 200.68, "HSE06": 200.64, "PBEsol": 200.46}, "shifts": [{"from": "free BF3's B bonded to 3 F", "eV": {"r²SCAN": -2.23, "HSE06": -2.22, "PBEsol": -2.29}, "initial-state_part_in_r²SCAN_eV": -0.51, "final-state_part_in_r²SCAN_eV": -1.72}], "in_r²SCAN": {"bader_charge_without_and_with_the_hole_e": [2.43, 2.36], "species'_gain_of_bader_electrons_with_the_hole": 0.53, "correction_for_the_hole's_images_already_included_eV": 2.22}}, {"line": "F 1s", "atom": "F2", "which_is": "F, bonded to Si of the surface", "atoms_like_it_with_itself": 1, "bond_lengths_ang": {"surface Si": [1.59]}, "height_over_the_clean_face's_outermost_heavy_atom_ang": -0.6, "binding_energy_eV": {"r²SCAN": 693.3, "HSE06": 693.23, "PBEsol": 693.17}, "shifts": [{"from": "free BF3's F bonded to B", "eV": {"r²SCAN": -1.51, "HSE06": -1.58, "PBEsol": -1.61}, "initial-state_part_in_r²SCAN_eV": 0.12, "final-state_part_in_r²SCAN_eV": -1.63}], "in_r²SCAN": {"bader_charge_without_and_with_the_hole_e": [-0.85, -0.03], "species'_gain_of_bader_electrons_with_the_hole": 0.18, "correction_for_the_hole's_images_already_included_eV": 2.25}}, {"line": "F 1s", "atom": "F3", "which_is": "F in BF2, bonded to B", "atoms_like_it_with_itself": 2, "bond_lengths_ang": {"B": [1.32]}, "height_over_the_clean_face's_outermost_heavy_atom_ang": -0.1, "binding_energy_eV": {"r²SCAN": 693.15, "HSE06": 693.12, "PBEsol": 693.06}, "shifts": [{"from": "free BF3's F bonded to B", "eV": {"r²SCAN": -1.66, "HSE06": -1.69, "PBEsol": -1.73}, "initial-state_part_in_r²SCAN_eV": -0.36, "final-state_part_in_r²SCAN_eV": -1.3}], "in_r²SCAN": {"bader_charge_without_and_with_the_hole_e": [-0.83, 0.0], "species'_gain_of_bader_electrons_with_the_hole": 0.15, "correction_for_the_hole's_images_already_included_eV": 2.29}}, {"line": "O 1s", "atom": "O4", "which_is": "surface O bonded to Si, and to B of the species", "atoms_like_it_with_itself": 1, "bond_lengths_ang": {"Si": [1.63], "species B": [1.35]}, "height_over_the_clean_face's_outermost_heavy_atom_ang": -2.3, "binding_energy_eV": {"r²SCAN": 538.72, "HSE06": 538.72, "PBEsol": 538.67}, "shifts": [{"from": "the substrate's own line", "eV": {"r²SCAN": 0.51, "HSE06": 0.55, "PBEsol": 0.51}, "initial-state_part_in_r²SCAN_eV": 0.21, "final-state_part_in_r²SCAN_eV": 0.3}], "in_r²SCAN": {"bader_charge_without_and_with_the_hole_e": [-1.61, -0.89], "correction_for_the_hole's_images_already_included_eV": 2.14}}, {"line": "Si 2p3/2", "atom": "Si5", "which_is": "surface Si bonded to 3 O, and to F of the species", "atoms_like_it_with_itself": 1, "bond_lengths_ang": {"O": [1.58, 1.6, 1.63], "species F": [1.59]}, "height_over_the_clean_face's_outermost_heavy_atom_ang": -1.2, "binding_energy_eV": {"r²SCAN": 109.65, "HSE06": 109.71, "PBEsol": 109.37}, "shifts": [{"from": "the substrate's own line", "eV": {"r²SCAN": 0.79, "HSE06": 0.79, "PBEsol": 0.78}, "initial-state_part_in_r²SCAN_eV": 0.38, "final-state_part_in_r²SCAN_eV": 0.41}], "in_r²SCAN": {"bader_charge_without_and_with_the_hole_e": [3.24, 3.53], "correction_for_the_hole's_images_already_included_eV": 2.2}}], "agreement_of_the_functionals": {"shifts_whose_sign_they_agree_on": 5, "shifts_whose_sign_they_disagree_on": 0, "their_mean_span": "0.06 eV, or 4% of the shifts' mean size"}, "clean_face's_top_atoms'_binding_energies_in_r²SCAN_eV": ["O bonded to H and Si, 0.0 Å deep: 537.80", "O bonded to H and Si, 0.4 Å deep: 538.92", "Si bonded to 4 O, 1.7 Å deep: 108.88", "O bonded to 2 Si, 2.8 Å deep: 538.15"], "structure": {"about": "In Å, with z along the outward normal. The atoms with lines are numbered, and the rest of the species and the slab's nearest atoms follow.", "cell_ang": [[12.048, 0.0, 0.0], [-0.184, 12.041, 0.0], [0.0, 0.0, 21.0]], "atoms": ["B1 0.00 0.00 0.00", "F2 -1.16 2.15 0.28", "F3 -0.95 -0.44 0.81", "O4 -0.17 -0.06 -1.34", "Si5 -1.12 3.63 -0.29", "F 1.09 0.53 0.54", "O -2.58 4.24 -0.14", "O -0.61 3.51 -1.80", "Si 0.85 -0.07 -2.61", "O -0.11 4.52 0.62", "H -2.79 0.68 0.04", "H 0.75 4.14 0.84", "O -0.01 -0.46 -3.92", "O 2.00 -1.17 -2.34", "O 1.50 1.39 -2.84", "O 1.36 -2.31 -0.04", "O -3.61 0.28 -0.27", "H -3.51 -1.58 -0.16", "O -2.45 0.29 -3.22", "O -1.07 -3.17 -0.46", "O 3.63 -0.83 -0.37", "Si -0.71 4.09 -3.31", "Si -4.17 4.24 -0.51", "Si -1.59 -0.77 -4.08", "H 0.23 6.39 0.64", "Si 2.61 -1.90 -1.00", "O -3.60 -2.53 0.02", "O -1.86 -2.26 -3.53", "O -2.07 4.99 -3.47"]}, "run_times": ["the ground state of a slab in VASP, in PBEsol and then r²SCAN and then HSE06, with its answer to a field (105 atoms): 848 s on 16 vCPUs (AMD EPYC).", "a core hole of a slab in VASP, in PBEsol and then r²SCAN and then HSE06, 5 runs (105 atoms): 416 to 743 s each on 16 vCPUs (AMD EPYC, Intel Xeon)."]}